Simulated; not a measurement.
{"formula": "ZrGeTe3Se", "space_group": "Cmc2_1", "property": "Seebeck coefficient against doping and temperature", "of": {"carriers": "holes"}, "method": {"name": "Boltzmann equation at a constant relaxation time, on HSE06's bands with spin–orbit coupling, as our own script fitted them to its levels and r²SCAN's", "program": "The DFT code and BoltzTraP2 26.3.1", "known_error": "In our tests on 16 doped crystals with gaps under 1 eV in r²SCAN, it missed 66 measured coefficients by 20 μV/K in the median, and nine in ten by under 70. Our checks add no k-points between the lines that a note describes, so a value can occasionally be off by several times what they show, above all where many bands cross near an edge, as in a supercell."}, "notes": ["Each mass is that of one parabolic band with as many holes and the same conductivity or Seebeck coefficient. Those are of the holes alone, and count the undoped crystal's own among them.", "The values without an axis are for grains of all orientations side by side.", "While one sign of carrier conducts, the coefficient depends on how the relaxation time changes with energy, and not on its length. The second set of values has scattering in proportion to the density of states, which in doped crystals missed measurements by more, nearly always falling short, and sometimes had the wrong sign.", "Doping only moves the Fermi level in the static crystal's bands, which is crude at 10²¹ per cm³. Phonon drag and polarons are left out, and whether the crystal can be so doped or so heated isn't calculated.", "The remaining notes are on the crystal's structure and ground state.", "Without spin–orbit coupling, a narrow gap in r²SCAN+rVV10 of a compound of Sb, Te, Hg or Tl can be too wide as well as too narrow."], "caution": "Some of these results are doubtful; see the notes after them.", "values": {"net_doping_per_cm3": [1e+18, 1e+19, 1e+20, 1e+21], "seebeck_coefficient_microvolt_per_K": {"300 K": [403, 214, 79, 29], "600 K": [511, 317, 150, 59], "900 K": [376, 385, 208, 86]}, "seebeck_coefficient_with_scattering_by_density_of_states_microvolt_per_K": {"300 K": [347, 157, 31, 4], "600 K": [436, 241, 74, 12], "900 K": [410, 298, 119, 22]}, "seebeck_coefficient_by_axis_microvolt_per_K": {"a": {"300 K": [408, 219, 90, 49], "600 K": [534, 341, 182, 88], "900 K": [337, 427, 254, 119]}, "b": {"300 K": [402, 212, 75, 14], "600 K": [501, 306, 133, 24], "900 K": [413, 361, 178, 38]}, "c": {"300 K": [399, 210, 72, -15], "600 K": [498, 304, 132, -4], "900 K": [396, 357, 174, null]}}, "conductivity_over_relaxation_time_1e18_per_ohm_m_s": {"300 K": [0.051, 0.5, 4.0, 23], "600 K": [0.042, 0.42, 3.6, 22], "900 K": [0.05, 0.35, 3.2, 21]}, "conductivity_over_relaxation_time_by_axis_1e18_per_ohm_m_s": {"a": {"300 K": [0.046, 0.45, 3.9, 42], "600 K": [0.042, 0.41, 3.9, 42], "900 K": [0.061, 0.41, 4.0, 41]}, "b": {"300 K": [0.044, 0.43, 3.4, 11], "600 K": [0.035, 0.35, 2.9, 11], "900 K": [0.037, 0.27, 2.3, 9.8]}, "c": {"300 K": [0.064, 0.61, 4.7, 15], "600 K": [0.05, 0.49, 4.0, 14], "900 K": [0.052, 0.37, 3.2, 12]}}, "undoped_seebeck_coefficient_microvolt_per_K": {"600 K": -10, "900 K": 3}, "undoped_seebeck_coefficient_with_scattering_by_density_of_states_microvolt_per_K": {"600 K": 380, "900 K": 254}, "undoped_seebeck_coefficient_by_axis_microvolt_per_K": {"a": {"600 K": -215, "900 K": -116}, "b": {"600 K": 162, "900 K": 129}, "c": {"600 K": 119, "900 K": 90}}, "undoped_conductivity_over_relaxation_time_1e18_per_ohm_m_s": {"600 K": 0.0013, "900 K": 0.035}, "undoped_conductivity_over_relaxation_time_by_axis_1e18_per_ohm_m_s": {"a": {"600 K": 0.0017, "900 K": 0.049}, "b": {"600 K": 0.00094, "900 K": 0.023}, "c": {"600 K": 0.0014, "900 K": 0.033}}, "undoped_carriers_of_each_sign_per_cm3": {"600 K": 1.6e+16, "900 K": 5.3e+17}, "fermi_level_below_the_valence_band_top_eV": {"300 K": [-0.06, 0.01, 0.13, 0.39], "600 K": [-0.18, -0.05, 0.1, 0.38], "900 K": [-0.31, -0.15, 0.05, 0.36]}, "conductivity_mass_in_electron_masses": {"300 K": [0.55, 0.57, 0.7, 1.2], "600 K": [0.67, 0.68, 0.78, 1.3], "900 K": [0.8, 0.81, 0.89, 1.3]}, "seebeck_mass_in_electron_masses": {"300 K": [0.49, 0.5, 0.59, 0.96], "600 K": [0.57, 0.58, 0.66, 1.0], "900 K": [0.68, 0.68, 0.74, 1.0]}, "highest_power_factor_over_relaxation_time_1e10_W_per_m_K2_s": {"300 K": 2.7, "600 K": 9.0, "900 K": 17}, "doping_at_that_power_factor_per_cm3": {"300 K": 5e+20, "600 K": 4e+20, "900 K": 5e+20}, "seebeck_coefficient_at_that_power_factor_microvolt_per_K": {"300 K": 44, "600 K": 89, "900 K": 120}, "with_a_coefficient_of_at_least_100_microvolt_per_K": {"highest_power_factor_over_relaxation_time_1e10_W_per_m_K2_s": {"300 K": 2.7, "600 K": 8.9}, "doping_at_that_power_factor_per_cm3": {"300 K": 4e+19, "600 K": 3e+20}, "seebeck_coefficient_at_that_power_factor_microvolt_per_K": {"300 K": 126, "600 K": 100}}, "gap_of_these_bands_eV": 0.84}, "structure": {"cell": {"a": 3.949, "b": 16.82, "c": 10.538}, "sites": [["Zr", "4a", 0, 0.1559, 0], ["Ge", "4a", 0, 0.275, 0.1925], ["Te", "4a", 0, 0.1196, 0.7156], ["Te", "4a", 0, 0.3918, 0.7002], ["Te", "4a", 0, 0.4756, 0.4779], ["Se", "4a", 0, 0.2392, 0.4211]], "relaxed_in": "r²SCAN+rVV10", "starting_structure": "a calculated one from the Open Quantum Materials Database"}, "ground_state": {"method": "r²SCAN+rVV10", "program": "dft", "energy_above_hull_meV_per_atom": 6, "magnetic_order": "none"}, "notes_on_the_results": {"notes": ["The bands are r²SCAN's, corrected by a fit to HSE06's own levels at 36 k-points. Near the edges the fit misses a point that is left out of it by about 3 meV, on average.", "The bands have a gap of 0.84 eV, against a gap of 0.57 eV in r²SCAN with spin–orbit coupling. HSE06 was made self-consistent on a thin k-mesh, which can widen a narrow gap by about 0.05 eV.", "Within 0.3 eV of their top, the valence bands have maxima at the zone-boundary point k = (0, 1, 0) (one valley) and at Γ (one valley, in one spin–orbit branch, 0.29 eV lower). Here k is in the reciprocal axes of the conventional cell. Valleys with a barrier of under 15 meV between them count as one. Where the coupling parts the spins, a valley that is named for a point may lie beside it. Where two bands cross, the interpolation can make the crossing look like a valley.", "The sums count the calculated bands' states within 1.2 eV of the band edges, with BoltzTraP2's limit on the Fermi function's argument (fd._FD_XMAX) set to 60. For the second set, our script finds the mean squared velocity at each energy in bins of 0.005 meV, on up to eight randomly shifted k-meshes.", "BoltzTraP2 interpolated the bands from 373 k-points that symmetry leaves distinct, and misses further points near the edges by about 1 meV. The crystal's lattice planes lie up to 10.5 Å apart, so each k-point near a band edge was put on a line of 12 across the zone, at right angles to those planes. As a check, the sums were repeated with lines of half as many, and with a Fourier series that is smoother from one line to the next, each time with other random shifts. That changes the given tables of Seebeck coefficients and conductivities by 5% or less, with a coefficient's size taken as at least 86 μV/K and at most 500. Any that it changes by over 5%, or doesn't give, is null, as is an axis's coefficient wherever its conductivity is. So is any mass or power factor that rests on one, or itself changes by over 10%, or whose best doping isn't settled.", "The undoped crystal's own electrons and holes change the coefficient by 10 μV/K or more up to 10¹⁸ per cm³ at 900 K, and the second set's often at heavier doping and lower temperature too. Those values hang on the gap, and on giving electrons and holes the same relaxation time.", "The undoped values hang on the gap, and the coefficient above all on the assumption that electrons and holes have the same relaxation time. At 600 K the two sets disagree even in its sign, so the bands alone don't settle it. At 600 K they hold only for a perfect crystal, since a real one's defects can outnumber so few carriers. At 300 K so few carriers cross the gap that they aren't given.", "The highest power factor is sought among the dopings of 10¹⁷ to 10²¹ per cm³ that give the coefficient the carriers' own sign, and leave the Fermi level within 0.5 eV of the gap. At 300 and 600 K its coefficient is under 100 μV/K in size, so the carriers' own conduction of heat would leave a poor thermoelectric."]}, "run_times": {"this_property": ["r²SCAN single point, 2 runs (12 atoms): 16 s (48 k-points) and 27 s (120 k-points) on 4 vCPUs (AMD EPYC).", "r²SCAN single point with band energies (12 atoms, 81 k-points, bands at 100 k-points): 27 s on 16 vCPUs (AMD EPYC).", "r²SCAN single point with band energies (12 atoms, 81 k-points, bands at 8 k-points): 27 s on 4 vCPUs (AMD EPYC).", "r²SCAN+SOC single point with band energies, 5 runs (12 atoms, 81 k-points): from 33 s (bands at 7 k-points) to 1.7 min (bands at 68 k-points) on 16 vCPUs, summing to 5.3 min.", "Gaussian-process model of a hybrid's correction to the bands, 3 runs: 1 to 4 s each on 4 vCPUs (Intel Xeon), summing to 7 s.", "HSE06+SOC single point with band energies, 3 runs (12 atoms, 10 k-points, light settings): from 1.7 min (bands at 9 k-points) to 4.4 min (bands at 12 k-points) on 32 vCPUs, summing to 8.9 min.", "r²SCAN+SOC single point with band energies, 3 runs (12 atoms, 81 k-points): from 2.5 min (bands at 77 k-points) to 3.8 min (bands at 78 k-points) on 16 vCPUs (Intel Xeon), summing to 9.1 min.", "BoltzTraP2, band interpolation and Boltzmann transport, 3 runs (12 atoms, 22 bands): from 23 s to 41 s (both of those: 373 irreducible k-points) on 4 vCPUs (AMD EPYC), summing to 99 s.", "BoltzTraP2, band interpolation and search for valleys (12 atoms, 22 bands, 147 irreducible k-points): 10 s on 4 vCPUs (AMD EPYC).", "Together these used 8.9 vCPU-hours."]}}